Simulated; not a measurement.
{"formula": "SrLa2Mg9", "space_group": "R-3m", "property": "Bader charges", "method": {"name": "r²SCAN, with Bader's analysis of the density", "program": "our DFT code", "known_error": "In our tests on over 100 crystals, our DFT code's and VASP's mean charges of an element differed by 0.01 e in the median, and by about 0.3 e at most, in perchlorates, where our DFT code's match a calculation with all the electrons."}, "notes": ["Sites are numbered by element in the order of the structure's list, and are given only where an element's atoms differ by 0.05 e or more.", "A Bader charge is not an oxidation state: in a salt it's usually smaller, and in an alloy it also counts how the atoms share the space.", "Our own script averages the atoms' charges, and gives any maximum of the density on a bond between two like atoms of a non-metal or metalloid to those atoms.", "Electrons between the atoms, as in an electride, count as an atom's unless the density has a maximum there."], "values": {"mean_charges_e": {"Sr": 1.28, "La": 0.82, "Mg": -0.32}, "charges_of_unlike_sites_e": {"Mg1": 0.29, "Mg2": -1.16, "Mg3": -0.15}, "mean_basin_volumes_Å3": {"Sr": 23.9, "La": 32.2, "Mg": 27.8}}, "structure": {"cell": {"a": 6.212, "c": 30.381}, "sites": [["Sr", "3a", 0, 0, 0], ["La", "6c", 0, 0, 0.1469], ["Mg", "3b", 0, 0, 0.5], ["Mg", "6c", 0, 0, 0.3342], ["Mg", "18h", 0.1655, 0.8345, 0.2498]], "relaxed_in": "r²SCAN", "starting_structure": "a calculated one from the Alexandria database"}, "ground_state": {"method": "r²SCAN", "program": "our DFT code", "energy_above_hull_meV_per_atom": 35, "magnetic_order": "none"}, "run_times": {"this_property": ["Our DFT code, r²SCAN single point with Bader charges (12 atoms, 256 k-points): 37 s on 4 vCPUs (AMD EPYC)."]}}